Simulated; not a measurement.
{"material": "amorphous SiO₂/largely crystalline HfO₂ with an oxide layer of V, at 3.6×10¹⁴ cations/cm²", "family": "thinner and thicker dipole layers between amorphous silica and largely crystalline hafnia", "design": {"dopant": "V", "codopant": null, "share": 50, "cations": 4}, "added_cations_1e14_per_cm2": {"V": 3.63}, "method": "Learned potentials made this structure. NEP89 quenched the two films, and PET-MAD relaxed them, and then, with every mass set to 25 u, melted the middle of the stack at 5000 K, held it at 3200 K for 4.5 ps, cooled it to 1400 K in 9 ps and then to 100 K, and relaxed it. r²SCAN at 500 eV (PAW, Γ point, dipole correction) then relaxed it for up to 12 steps, towards 0.12 eV/Å. Atoms tagged 0 stayed where the potentials put them, and those tagged 2 moved as one body. The undoped stacks' and crystalline oxides' values were calculated beforehand in the DFT code, with the same PAW files. A threshold shift is the vacuum step of a blank, which is the same stack with a layer of HfO₂, less this stack's. The blank's layer has as many cations as this one. What HSE06 adds to the blank is taken from a blank with eight. No cell was tested for whether bonds still join the silica to the hafnia.", "check_against_measurements": "At this dose the method failed its check. With La, Al and Y, mean shifts from the blank were 0.165 V off, where predicting no shift gives 0.166, though the three came out in the measured order. From the stack with no layer, which wasn't the check's zero, they were 0.05 V off. The measured values were interpolated or scaled from other doses, and the other elements and quantities are unchecked at this one. No measured shift was compared for V.", "limits": "There is no silicon channel, gate metal or fixed charge, and the layer was put at the interface by hand. The potentials have no explicit long-range electrostatics. PET-MAD's energies favour large dipoles more than r²SCAN's do, so it probably exaggerates differences between layers. The slab's free faces can set its gap. The melt's height is fixed by an assumed volume for each oxide, which the added thickness mostly repeats.", "note": "This is one small glass. Its step scatters from glass to glass by 0.6 to 1.2 V, depending on the layer, so only the mean of many is a prediction. A state's shares are as the DFT code divides it among the atoms, and another division would give other shares.", "zero_of_the_shifts": "The blank only adds HfO₂ to HfO₂, which should shift nothing, yet its vacuum step lies 0.21 ± 0.05 V from that of the stack with no layer, for an unknown cause. So the zero of these shifts is unsure by about that much, and those from the blank were mostly more negative than the measured ones. This layer's mean shift is negative from the blank and positive from the stack with no layer, so the calculation doesn't show which way it moves a threshold.", "threshold_shift_of_all_cells_V": {"mean": -0.183, "standard_error": 0.064, "cells": 127, "mean_from_the_stack_with_no_layer": 0.032}, "r2SCAN": {"vacuum_step_hafnia_less_silica_eV": -0.532, "slab_gap_eV": 2.188, "highest_filled_state_shares": {"O": 0.95, "Si": 0.0, "Hf": 0.05, "V": 0.0}, "lowest_empty_state_shares": {"O": 0.26, "Si": 0.01, "Hf": 0.01, "V": 0.71}, "threshold_shift_V": -1.353, "largest_force_left_eV_per_angstrom": 0.118, "dopants": {"V": {"effective_coordination_number": 4.56, "oxygen_bond_angstrom": 1.782, "share_of_its_oxygens_on_Si": 0.11, "share_of_its_oxygens_on_Hf": 0.84}}, "Si_O_Si_bridges": 43, "oxygens_on_one_Si": 10, "O_O_bonds": 0}, "structure_from_the_learned_potentials": {"cell_angstrom": [10.5, 10.5, 29.0], "elements": "O O Si O Si Si Si O O O O Si O O O O O O O Si O Si O Si O Si Si O O Si O Si O O O O O Si O O Si O Si Si O O Si O O O O Si Si O O O Si O Si O O O O O O O O Si O Si Si O Hf O O Hf O Hf O O Hf O Hf O O O O O Hf Hf O O Hf O O O O Hf O O Hf O O O O O O O Hf Hf O O O O Hf O Hf O Hf Hf O O Hf Hf Hf O O Hf O O Hf O Hf O O O O Hf O Hf O O O O V O O V V O O O O O O O O V", "tags": "01110001101101101001010101101101101111000100010111111011000110001001110122111111122221211221121121211211112212212122222112221121222221112211212111111111111111", "positions_angstrom": [[1.367, 3.552, 9.289], [0.97, 5.002, 11.517], [6.826, 4.988, 9.813], [4.233, 5.08, 12.177], [2.68, 0.043, 7.494], [1.785, 3.06, 7.793], [7.221, 2.867, 6.178], [6.324, 9.597, 11.679], [8.873, 9.672, 11.243], [1.906, 1.447, 7.726], [5.291, 2.633, 11.976], [4.977, 8.948, 12.179], [5.672, 4.278, 8.881], [8.528, 7.827, 14.734], [5.148, 7.496, 12.781], [3.459, 10.0, 8.84], [3.527, 6.387, 17.917], [0.466, 3.497, 6.868], [2.461, 7.602, 8.82], [2.622, 2.037, 14.637], [6.526, 1.433, 5.777], [10.077, 7.415, 14.749], [8.234, 2.994, 7.53], [7.466, 10.24, 10.754], [9.153, 5.465, 6.8], [5.542, 6.019, 12.295], [6.981, 2.433, 14.607], [6.089, 9.77, 7.011], [7.357, 1.32, 10.878], [4.955, 0.144, 14.89], [8.081, 5.749, 9.118], [10.343, 9.087, 11.049], [0.518, 2.32, 11.67], [5.876, 3.805, 6.391], [2.019, 0.899, 13.543], [10.348, 7.498, 11.375], [6.173, 6.108, 10.805], [1.376, 3.526, 10.914], [10.291, 7.312, 8.113], [7.688, 7.738, 7.588], [4.943, 3.433, 7.701], [10.037, 1.334, 14.023], [8.811, 6.591, 7.921], [9.366, 3.856, 6.648], [3.839, 0.305, 6.346], [3.87, 8.771, 10.988], [5.399, 0.698, 6.743], [2.912, 3.118, 11.169], [10.464, 6.226, 13.682], [6.482, 5.443, 13.472], [4.391, 9.854, 13.456], [0.75, 6.444, 12.273], [6.9, 2.627, 11.692], [5.242, 8.067, 8.801], [7.41, 3.848, 10.785], [1.479, 2.463, 15.655], [3.756, 8.474, 9.372], [8.5, 3.417, 5.258], [6.584, 8.789, 8.178], [3.244, 3.21, 13.726], [2.075, 7.34, 12.57], [1.533, 9.385, 7.197], [3.312, 3.668, 7.491], [7.314, 9.8, 9.227], [8.185, 2.642, 15.628], [0.505, 9.265, 9.59], [5.182, 1.82, 7.933], [0.531, 1.127, 12.8], [7.594, 2.684, 13.13], [3.965, 3.503, 12.308], [1.046, 8.33, 8.376], [0.692, 10.106, 12.053], [8.474, 9.432, 22.208], [4.976, 0.367, 23.735], [2.907, 8.312, 15.226], [2.139, 9.003, 13.625], [1.866, 9.377, 20.066], [3.273, 2.555, 19.59], [8.532, 3.899, 20.02], [5.028, 1.243, 19.742], [10.231, 2.785, 19.572], [10.222, 5.3, 21.926], [1.47, 4.18, 22.211], [3.224, 0.044, 21.923], [3.223, 5.291, 21.917], [8.67, 1.305, 19.751], [10.224, 0.049, 21.915], [7.704, 5.474, 16.15], [10.009, 2.091, 16.017], [6.724, 6.767, 23.308], [1.472, 0.366, 23.736], [5.43, 5.128, 17.039], [4.969, 10.149, 18.38], [1.47, 2.808, 23.686], [1.143, 1.256, 19.299], [9.598, 0.859, 17.453], [4.969, 2.809, 23.69], [8.052, 4.586, 17.924], [3.222, 2.765, 21.729], [8.279, 9.224, 19.872], [6.787, 2.227, 19.717], [8.471, 5.619, 23.742], [1.229, 6.901, 19.249], [9.872, 3.542, 17.68], [0.4, 8.759, 14.383], [8.755, 9.018, 17.374], [10.223, 8.022, 21.729], [6.723, 8.021, 21.725], [6.579, 7.4, 19.691], [10.224, 6.77, 23.314], [4.974, 5.618, 23.731], [5.959, 7.235, 15.436], [10.224, 2.773, 21.728], [6.598, 5.504, 19.078], [3.224, 6.764, 23.304], [3.224, 8.017, 21.721], [10.225, 1.516, 23.31], [6.725, 0.048, 21.918], [6.724, 1.514, 23.313], [7.644, 7.456, 16.451], [4.175, 5.687, 15.036], [8.475, 0.366, 23.735], [1.473, 9.431, 22.207], [3.224, 1.514, 23.314], [4.245, 7.617, 16.425], [3.356, 8.863, 18.037], [8.473, 8.061, 23.681], [3.059, 7.575, 19.614], [4.973, 8.059, 23.679], [8.476, 2.808, 23.683], [4.973, 4.176, 22.211], [6.724, 5.296, 21.919], [8.474, 4.183, 22.213], [5.053, 9.053, 20.067], [3.552, 3.805, 18.124], [8.578, 6.718, 18.417], [1.476, 8.06, 23.68], [4.975, 9.43, 22.207], [4.94, 3.792, 20.096], [10.36, 7.641, 18.09], [1.476, 5.618, 23.737], [0.809, 9.472, 17.644], [6.718, 2.769, 21.732], [5.087, 9.688, 16.176], [4.716, 5.081, 18.538], [5.811, 3.488, 15.003], [3.807, 1.189, 15.304], [5.754, 5.276, 15.134], [8.452, 10.368, 18.486], [4.725, 6.479, 19.998], [6.884, 0.406, 18.132], [3.262, 0.854, 18.164], [10.432, 6.924, 16.28], [1.496, 3.692, 20.076], [6.322, 0.925, 14.576], [6.815, 3.084, 18.016], [6.073, 8.121, 17.88], [1.848, 10.32, 18.639]]}, "structure_after_r2SCAN": {"cell_angstrom": [10.5, 10.5, 29.0], "elements": "O O Si O Si Si Si O O O O Si O O O O O O O Si O Si O Si O Si Si O O Si O Si O O O O O Si O O Si O Si Si O O Si O O O O Si Si O O O Si O Si O O O O O O O O Si O Si Si O Hf O O Hf O Hf O O Hf O Hf O O O O O Hf Hf O O Hf O O O O Hf O O Hf O O O O O O O Hf Hf O O O O Hf O Hf O Hf Hf O O Hf Hf Hf O O Hf O O Hf O Hf O O O O Hf O Hf O O O O V O O V V O O O O O O O O V", "tags": "01110001101101101001010101101101101111000100010111111011000110001001110122111111122221211221121121211211112212212122222112221121222221112211212111111111111111", "positions_angstrom": [[1.367, 3.552, 9.289], [1.132, 4.835, 11.527], [6.871, 4.919, 9.805], [4.303, 4.914, 12.193], [2.68, 0.043, 7.494], [1.785, 3.06, 7.793], [7.221, 2.867, 6.178], [6.405, 9.469, 11.643], [8.928, 9.456, 11.252], [1.906, 1.447, 7.726], [5.466, 2.508, 11.937], [5.089, 8.782, 12.156], [5.672, 4.278, 8.881], [8.73, 7.574, 14.681], [5.25, 7.331, 12.776], [3.459, 10.0, 8.84], [3.894, 5.877, 17.794], [0.466, 3.497, 6.868], [2.461, 7.602, 8.82], [2.879, 1.745, 14.608], [6.526, 1.433, 5.777], [10.282, 7.184, 14.749], [8.234, 2.994, 7.53], [7.566, 10.128, 10.763], [9.153, 5.465, 6.8], [5.618, 5.843, 12.301], [7.272, 2.112, 14.541], [6.089, 9.77, 7.011], [7.54, 1.208, 10.87], [5.222, -0.137, 14.882], [8.081, 5.749, 9.118], [10.422, 8.938, 11.057], [0.738, 2.126, 11.66], [5.876, 3.805, 6.391], [2.248, 0.631, 13.503], [10.513, 7.342, 11.324], [6.213, 6.005, 10.808], [1.519, 3.379, 10.901], [10.291, 7.312, 8.113], [7.688, 7.738, 7.588], [4.943, 3.433, 7.701], [10.256, 1.079, 13.989], [8.811, 6.591, 7.921], [9.366, 3.856, 6.648], [3.839, 0.305, 6.346], [3.932, 8.698, 10.996], [5.399, 0.698, 6.743], [3.074, 2.974, 11.068], [10.659, 6.042, 13.643], [6.606, 5.169, 13.374], [4.563, 9.652, 13.467], [0.913, 6.286, 12.234], [7.073, 2.522, 11.663], [5.242, 8.067, 8.801], [7.505, 3.752, 10.718], [1.742, 2.106, 15.653], [3.756, 8.474, 9.372], [8.5, 3.417, 5.258], [6.584, 8.789, 8.178], [3.41, 2.939, 13.665], [2.235, 7.179, 12.52], [1.533, 9.385, 7.197], [3.312, 3.668, 7.491], [7.314, 9.8, 9.227], [8.448, 2.3, 15.6], [0.505, 9.265, 9.59], [5.182, 1.82, 7.933], [0.754, 0.913, 12.775], [7.837, 2.491, 13.07], [4.102, 3.32, 12.256], [1.046, 8.33, 8.376], [0.806, 9.895, 12.064], [8.832, 8.756, 22.128], [5.334, -0.308, 23.655], [3.17, 7.951, 15.149], [2.346, 8.778, 13.651], [2.184, 8.749, 20.003], [3.616, 1.985, 19.519], [8.84, 3.297, 19.934], [5.345, 0.659, 19.697], [10.539, 2.214, 19.483], [10.579, 4.624, 21.846], [1.828, 3.505, 22.132], [3.582, -0.632, 21.843], [3.58, 4.615, 21.837], [9.014, 0.726, 19.741], [10.582, -0.627, 21.835], [7.981, 5.044, 16.04], [10.28, 1.715, 16.004], [7.082, 6.091, 23.228], [1.83, -0.31, 23.656], [5.773, 4.566, 16.96], [5.284, 9.607, 18.346], [1.827, 2.132, 23.606], [1.394, 0.61, 19.3], [9.923, 0.438, 17.419], [5.327, 2.134, 23.61], [8.314, 4.057, 17.786], [3.58, 2.09, 21.65], [8.738, 8.616, 19.792], [7.113, 1.659, 19.627], [8.829, 4.944, 23.662], [1.539, 6.32, 19.097], [10.184, 3.109, 17.62], [0.634, 8.53, 14.468], [9.049, 8.58, 17.298], [10.58, 7.347, 21.649], [7.081, 7.345, 21.645], [6.9, 6.828, 19.597], [10.582, 6.094, 23.234], [5.331, 4.942, 23.651], [6.22, 6.821, 15.388], [10.582, 2.097, 21.648], [6.907, 4.911, 19.024], [3.582, 6.089, 23.225], [3.581, 7.341, 21.641], [10.582, 0.84, 23.23], [7.083, -0.628, 21.838], [7.082, 0.838, 23.233], [7.931, 7.016, 16.392], [4.399, 5.315, 15.054], [8.832, -0.31, 23.656], [1.831, 8.755, 22.127], [3.581, 0.838, 23.234], [4.492, 7.199, 16.338], [3.655, 8.346, 17.977], [8.83, 7.386, 23.601], [3.364, 6.978, 19.508], [5.33, 7.383, 23.599], [8.833, 2.132, 23.604], [5.33, 3.5, 22.131], [7.082, 4.62, 21.84], [8.831, 3.507, 22.133], [5.392, 8.436, 19.994], [3.86, 3.296, 18.087], [8.791, 6.222, 18.365], [1.833, 7.384, 23.6], [5.332, 8.754, 22.127], [5.318, 3.173, 20.002], [10.58, 7.164, 18.138], [1.833, 4.943, 23.657], [1.092, 8.924, 17.595], [7.076, 2.093, 21.652], [5.352, 9.345, 16.121], [5.055, 4.533, 18.467], [6.068, 3.14, 14.888], [4.093, 0.94, 15.278], [5.994, 4.909, 15.081], [8.81, 9.862, 18.469], [5.033, 5.866, 19.903], [7.214, -0.14, 18.168], [3.543, 0.317, 18.131], [10.54, 6.575, 16.258], [1.833, 3.06, 19.99], [6.608, 0.604, 14.507], [7.142, 2.514, 17.92], [6.372, 7.635, 17.803], [2.145, 9.747, 18.601]]}, "run_times": ["melt and quench of 2 cells with the learned potential PET-MAD, 64 runs (158 atoms): 4,164 to 5,514 s each on 4 vCPUs (AMD EPYC).", "r²SCAN relaxation, 128 runs (158 atoms): 107 to 878 s each on 16 vCPUs (AMD EPYC, Intel Xeon).", "HSE06 single point, 4 runs (158 atoms): 490 to 1,251 s each on 16 vCPUs (AMD EPYC, Intel Xeon)."]}